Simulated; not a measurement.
{"formula": "Rb2(SH)Br", "space_group": "P2_1/m", "property": "orbital make-up of the electronic states", "method": {"name": "r²SCAN+rVV10, with Löwdin's projections of the states", "program": "our DFT code", "known_error": "In our tests on 61 crystals, our DFT code and VASP agreed within 0.05 eV on a centre and 1 point on a share nine times in ten, but another choice of orbitals often changes a share by 10 to 60% of itself, and typically moves a centre by 0.1 eV, or by 0.3 for an early metal's d and 0.7 for a metal's p."}, "notes": ["Our DFT code projects the states on free atoms' orbitals, made orthogonal by Löwdin's method, and our own script averages over energy, so counts and shares are approximate.", "A shell's centre is the mean energy of the middle 80% of its filled states, over all its element's atoms, and its marks are the means around their 10% and 90% points. Its count includes its share of the bonds, so a formally empty shell has one too.", "Energies are from the valence-band top, and states are counted down to −12 eV, or −17 for Rb 4p, S 3p and Br 4p. A shell may have gaps between its marks, so its centre is a mean and needn't be a level. Weight in a distant band can pull a mark far out, and the centre too.", "The shares of the highest filled and the lowest empty state are means over any states that are degenerate with them. Those within 0.3 eV can differ, since a flatter band nearby can outweigh that state.", "These states are calculated without spin–orbit coupling, which would split Br 4p and Rb 4p.", "The remaining notes are on the crystal's structure and ground state.", "The gap in r²SCAN+rVV10 is typically 20 to 30% too narrow, by our tests."], "caution": "Some of these results are doubtful; see the notes after them.", "structure": {"cell": {"a": 6.83, "b": 5.034, "c": 9.215, "beta": 98.22}, "sites": [["Rb", "2e", 0.2207, 0.25, 0.3755], ["Rb", "2e", 0.2644, 0.25, 0.8928], ["H", "2e", 0.6302, 0.25, 0.7465], ["S", "2e", 0.7655, 0.25, 0.868], ["Br", "2e", 0.7208, 0.25, 0.367]], "relaxed_in": "r²SCAN+rVV10", "starting_structure": "a calculated one from the Alexandria database"}, "values": {"filled_shells": {"Rb 4p": {"electrons_per_atom": 6.0, "centre_eV": -9.61, "lower_mark_eV": -9.7, "upper_mark_eV": -9.5}, "H 1s": {"electrons_per_atom": 0.9, "centre_eV": -7.37, "lower_mark_eV": -11.8, "upper_mark_eV": -3.7}, "S 3p": {"electrons_per_atom": 5.0, "centre_eV": -0.92, "lower_mark_eV": null, "upper_mark_eV": -0.1}, "Br 4p": {"electrons_per_atom": 5.8, "centre_eV": -1.35, "lower_mark_eV": -1.6, "upper_mark_eV": -1.2}}, "shares_within_0.3_eV_of_the_valence_band_top_percent": {"S 3p": 93, "Br 4p": 3, "the rest": 4}, "shares_within_0.3_eV_of_the_conduction_band_bottom_percent": {"S 3p": 4, "H 1s": 4, "Br 4p": 1, "the rest": 91}, "shares_of_the_highest_filled_state_percent": {"S 3p": 94, "Br 4p": 4, "the rest": 2}, "shares_of_the_lowest_empty_state_percent": {"H 1s": 3, "S 3p": 3, "the rest": 94}}, "ground_state": {"method": "r²SCAN+rVV10", "program": "our DFT code", "energy_above_hull_meV_per_atom": 14, "magnetic_order": "none"}, "notes_on_the_results": {"notes": ["Part of S 3p lies far down, among the s bands, which pull its lower mark down to −3.8 eV, so that isn't given as a value.", "The highest energy at which Rb 4p holds most of the states is −9.40 eV, and the next band begins 5.40 eV above that.", "The rest of the states lies in shells that aren't named, such as most elements' outer s, or in no orbital, as between the atoms. At the conduction-band bottom it is so large that the named shells are a poor description. Most metals' empty p shells aren't projected on, so their neighbours' counts and shares take in part of that weight."]}, "run_times": {"this_property": ["Our DFT code, r²SCAN+rVV10 single point with density of states (10 atoms, 60 k-points, 528-point k-mesh for the density of states): 12 s on 16 vCPUs (AMD EPYC)."]}}